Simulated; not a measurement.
{"formula": "Zr3SiO8", "space_group": "I-42m", "property": "point defect", "of": {"defect": "Al on Si's site"}, "method": {"name": "DD-RSH-CAM supercell at one k-point, with the atoms held where r²SCAN left them after a search in PBEsol, and corrected for its size", "program": "VASP 6.6.1, with our DFT code for the band gap and the permittivities, and pydefect 0.10.1 for the correction", "known_error": "Four deep acceptors' levels were 0.4 to 1.2 eV deeper than measured."}, "notes": ["Charges from +3 to −1 were calculated, in a supercell of 96 atoms whose images lie 9.9 Å apart. There, at one mean-value k-point, away from Γ, VASP relaxed twelve defect structures with PBEsol, and then, with r²SCAN, the best at each charge that the defect held. A relaxation stops, often at its first step in the second functional, once it is predicted to gain under 4 meV more in the first or 8 meV in the second, and that gain is counted. One that runs out of steps may have up to 50 meV left. The size correction (after Kumagai and Oba) uses a static permittivity of 16 to 24 by axis.", "VASP then ran DD-RSH-CAM on three of the defect's structures and on the perfect cell, with the atoms held. Those are the states that were stable in r²SCAN or might become so, and the hybrid hasn't tested any other charge. The valence-band top is the perfect cell's highest level, moved by r²SCAN's step from its k-point to the true top, and the gap of 6.7 eV is DD-RSH-CAM's by our DFT code. DD-RSH-CAM's share of exact exchange falls from 100% at short range to 22% at long range, which is the inverse of the crystal's electronic permittivity, and is half way between at 0.3 Å. Where a band edge is made of d levels whose shell isn't full, DD-RSH-CAM's gap can be far too wide: by 1 to 3 eV in the monoxides from MnO to NiO (Liu et al., 2020, J. Phys.: Condens. Matter 32, 015502). In our tests it is 0.7 eV too wide in TiO₂, whose shell is empty, and in LiCoO₂, whose cobalt has no moment, it is 6.5 eV where HSE06 gives 4.2.", "This Al has no valence electron left to give once the defect's charge is −1, so at +1 the further holes are on the host's atoms, some of which may have formed a new bond. Only the nearest neighbours are listed, so longer bonds may be left out.", "The remaining notes are on the crystal's structure and ground state.", "The gap in r²SCAN is typically 20 to 30% too narrow, by our tests."], "caution": "Some of these results are doubtful; see the notes after them.", "values": {"host_band_gap_eV": 6.75, "stable_charges": [1, -1], "transition_levels": [{"charges": "+1/-1", "above_valence_band_eV": 1.57, "below_conduction_band_eV": 5.18}]}, "structure": {"cell": {"a": 4.966, "c": 10.455}, "sites": [["Zr", "2a", 0, 0, 0], ["Zr", "4d", 0, 0.5, 0.25], ["Si", "2b", 0, 0, 0.5], ["O", "8i", 0.1893, 0.1893, 0.1613], ["O", "8i", 0.201, 0.201, 0.4161]], "relaxed_in": "r²SCAN", "starting_structure": "a calculated one from the Open Quantum Materials Database"}, "ground_state": {"method": "r²SCAN", "program": "our DFT code", "energy_above_hull_meV_per_atom": 47, "magnetic_order": "none"}, "notes_on_the_results": {"notes": ["As the Fermi level rises through the gap, the defect's charge goes from +1 to −1. (+1/−1) lies 1.57 eV above the valence-band top and 5.18 eV below the conduction-band bottom. It takes more than one electron at once (negative U), and there the charge 0 lies 0.27 eV higher.", "Counting from the valence-band top, the study from r²SCAN's energies, in HSE06's gap of 5.7 eV, has (+1/−1) at 0.80 eV. That puts (+1/−1) 4.85 eV below HSE06's conduction-band bottom.", "At a charge of −1, it has 4 O at 1.79 Å, where Si had 4 O at 1.66 Å. At a charge of +1, it has 5 O at 1.73 to 2.04 Å, where Si had 4 O at 1.66 Å, and lies 0.4 Å off the site.", "At a charge of 0, DD-RSH-CAM leaves a force of 0.9 eV/Å, net of any in the perfect cell, on an atom of a localised state that misses being stable by 0.27 eV, so that state might gain up to some tenths of an eV by relaxing."]}, "run_times": {"this_property": ["Our DFT code, r²SCAN DFPT permittivity and Born charges with their ground state (12 atoms, 75 k-points, further k-points of its own for the field's response): 15 s on 4 vCPUs (AMD EPYC 9R45).", "Our DFT code, RPA@r²SCAN dielectric matrix at one q-point with its ground state (12 atoms, 9 k-points, 1,157 empty bands, 150 eV screening cutoff): 31 s on 16 vCPUs (AMD EPYC).", "Our DFT code, DD-RSH-CAM single point (12 atoms, 75 k-points): 21 s on 16 vCPUs (AMD EPYC).", "Our DFT code, DD-RSH-CAM's screened stand-in single point with band energies (12 atoms, 75 k-points, bands at 4 k-points): 60 s on 16 vCPUs (AMD EPYC).", "Our DFT code, r²SCAN single point (12 atoms, 75 k-points): 5 s on 4 vCPUs (Intel Xeon 6975P-C).", "Our DFT code, HSE06 single point with band energies (12 atoms, 75 k-points, bands at 4 k-points): 84 s on 16 vCPUs (AMD EPYC).", "Our DFT code, r²SCAN single point with band energies (12 atoms, 147 k-points, bands at 4 k-points): 6 s on 4 vCPUs (Intel Xeon 6975P-C).", "Our DFT code, r²SCAN DFPT Γ-point phonons, permittivity and Born charges with their ground state (12 atoms, 75 k-points, further k-points of its own for the field's response): 13 s on 16 vCPUs (AMD EPYC).", "pydefect, finite-size charge corrections, 20 runs: 2 to 4 s each on 4 vCPUs, summing to 55 s.", "Its runs, timed or not, include those on the perfect crystal, and the semilocal search for the defect's structures."]}}